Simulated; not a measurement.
{"formula": "C10H20O2Si", "space_group": "P-1", "property": "band gap under pressure", "method": {"name": "r²SCAN+rVV10, from cells of slightly less and more volume with the shape and atoms relaxed, at 0 K", "program": "dft", "known_error": "In our tests of r²SCAN on nine mostly stiff crystals without moments, the gap's dE/d ln V was on average 1.0 eV from the measured one and its dE/dP 7 meV per GPa, though a soft crystal's error per GPa can be many times that."}, "notes": ["Its molecules, chains or layers are only weakly bound to one another, so the modulus, and any slope per GPa, is rough.", "The remaining notes are on the crystal's structure and ground state.", "In a crystal of molecules, the gap in r²SCAN+rVV10 was typically 35 to 45% narrower than by G₀W₀ in our tests."], "structure": {"cell": {"a": 5.038, "b": 9.949, "c": 11.018, "alpha": 107.26, "beta": 97.96, "gamma": 97.78}, "sites": [["H", "2i", 0.0598, 0.0232, 0.3517], ["H", "2i", 0.0592, 0.3978, 0.6083], ["H", "2i", 0.1041, 0.8456, 0.4511], ["H", "2i", 0.0964, 0.8974, 0.972], ["H", "2i", 0.1987, 0.4663, 0.9416], ["H", "2i", 0.2095, -0.0172, 0.2138], ["H", "2i", 0.2318, 0.2703, 0.3896], ["H", "2i", 0.1913, 0.7033, 0.7155], ["H", "2i", 0.25, 0.0991, 0.8954], ["H", "2i", 0.2214, 0.5734, 0.4878], ["H", "2i", 0.208, 0.7294, 0.2037], ["H", "2i", 0.3622, 0.2214, 0.2462], ["H", "2i", 0.3173, 0.1986, 0.5691], ["H", "2i", 0.3506, 0.8273, 0.5714], ["H", "2i", 0.3703, -0.0166, 0.7693], ["H", "2i", 0.4401, 0.3883, 0.0681], ["H", "2i", 0.4129, 0.8634, 0.9316], ["H", "2i", 0.4775, 0.5297, 0.3239], ["H", "2i", 0.4634, 0.3123, 0.8044], ["H", "2i", 0.5117, 0.9262, 0.3832], ["Si", "2i", 0.0683, 0.4147, 0.1625], ["C", "2i", 0.0714, 0.047, 0.2617], ["C", "2i", 0.0537, 0.7381, 0.7831], ["C", "2i", 0.1771, 0.2085, 0.2866], ["C", "2i", 0.1642, 0.625, 0.4157], ["C", "2i", 0.2099, 0.9903, 0.8271], ["C", "2i", 0.2085, 0.8738, 0.892], ["C", "2i", 0.2701, 0.789, 0.4675], ["C", "2i", 0.2915, 0.5676, 0.2943], ["C", "2i", 0.3825, 0.7016, 0.2566], ["C", "2i", 0.4848, 0.8175, 0.3881], ["O", "2i", 0.211, 0.54, 0.8985], ["O", "2i", 0.2398, 0.364, 0.0434]], "relaxed_in": "r²SCAN+rVV10", "starting_structure": "a measured one from the Crystallography Open Database"}, "values": {"gap_slope_with_pressure_meV_per_GPa": 162, "gap_slope_with_log_volume_eV": -2.13, "least_direct_gap_slope_with_log_volume_eV": -2.08, "hydrostatic_bulk_modulus_GPa": 13.1}, "ground_state": {"method": "r²SCAN+rVV10", "program": "dft", "energy_above_hull_meV_per_atom": 123, "band_gap_eV": 5.71, "magnetic_order": "none"}, "notes_on_the_results": {"notes": ["With 2% less and more volume (steps of 0.02 in ln V), and the shape and atoms relaxed, the pressure changes by +0.29 and −0.24 GPa, which is a bulk modulus of 13.1 GPa. Each 1% of volume changes a by 0.31%, b by 0.28% and c by 0.42%, and the angles too.", "The r²SCAN+rVV10 gap changes by +43 meV when squeezed and by −42 meV when stretched, so dE/d ln V is −2.13 eV and dE/dP is 162.1 meV per GPa.", "The least direct gap changes by +42 meV when squeezed and by −41 meV when stretched, so its dE/d ln V is −2.08 eV and its dE/dP is 158.2 meV per GPa.", "The remaining notes are on the crystal's structure and ground state.", "Its volume ends 11% smaller and its cell's c ends 7% shorter than in the measured structure from which it began. The calculation leaves out thermal and zero-point expansion."]}, "run_times": {"this_property": ["r²SCAN+rVV10 relaxation in a fixed cell, 11 runs (66 atoms, 84 k-points): from 20 s (1 step) to 1.8 min (8 steps) on 16 vCPUs, summing to 8.6 min.", "r²SCAN+rVV10 single point with band energies, 3 runs (66 atoms, 20 k-points, bands at 47 k-points): 13 to 14 s each on 16 vCPUs, summing to 40 s.", "Together these used 2.5 vCPU-hours."]}}